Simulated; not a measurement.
{"material": "amorphous Al₅₀Si₅₀ oxynitride with 47% N", "family": "silicate glasses and oxynitrides", "design": {"base": "Si", "second": "Al", "second_percent": 50, "third": null, "third_percent": 0, "fourth": null, "fourth_percent": 0, "nitrogen": 47}, "nominal_atomic_percent": {"Al": 20.69, "N": 27.55, "O": 31.07, "Si": 20.69}, "method": "One cell of this glass, which learned potentials quenched from the melt and DFT then relaxed. One cell's values scatter about the glass's. Springs kept the hot anions from pairing. So fast a quench leaves more disorder than a real glass has, and the composition may really crystallise or unmix. VASP then calculated the cells in r²SCAN+rVV10 at one k-point, without spin. A cell counts as relaxed if no force is over 0.15 eV/Å. A learned potential proposes how the ions follow a strain or a field, and directions in which it slides are pinned. That can leave one cell's modulus a fifth too high. The moduli are Voigt's averages, an upper bound. Neighbours are counted within 1.32 times the cation's usual distance to its three nearest anions, and their means are over the cations. The mean bond length averages each kind of bond's median. The formation energy is from the elements' crystals and molecules, whose runs had their own cutoff and k-meshes, with no correction. The electrons' responses are plain r²SCAN's. The spectrum is of independent electrons on a finer mesh, with the empty bands raised by HSE06's shift. Tauc's line is fitted where α is 30,000 to 200,000 per cm, and no gap is given where it ends well below the cells' lowest transitions. The index is at 633 nm, from ε∞ in a finite field, with that spectrum's dispersion.", "check_against_measurements": {"summary": "Against measurements on dense films and bulk glasses of oxides and oxynitrides, this method's mean error, and its root-mean-square error in a change, were: density 1% low and 5% (45 cases); Young's modulus 18% low and 21% (29 cases); index 1% high and 3% (34 cases); dielectric constant κ 3% low and 37% (76 cases); Tauc gap 13% low and 23% (31 cases, and 1 with no value). Over amorphous materials of all sorts, they were 1% high and 2% for 50 bond lengths, and 1% high and 13% for 53 coordination numbers. No formation energy or thermal conductivity was compared.", "properties": {"density": {"bar": "met", "least_change_taken_as_resolved": "12%"}, "Young's modulus": {"bar": "missed, with an error in a change of 21% (23% among films), against a bar of 11% and 64% for predicting no change", "least_change_taken_as_resolved": "26%"}, "refractive index": {"bar": "missed, with an error in a change of 4.1% among films, against a bar of 3.5% and 19% for predicting no change", "least_change_taken_as_resolved": "7%"}, "dielectric constant κ": {"bar": "missed, with an error in a change of 37% (45% among films), against a bar of 15% and 90% for predicting no change", "least_change_taken_as_resolved": "57%"}, "Tauc gap": {"bar": "missed, with an error in a change of 23%, against a bar of 9% and 39% for predicting no change", "least_change_taken_as_resolved": "26%"}, "mean bond length": {"bar": "missed, with an error in a change of 2.7% among films, against a bar of 2% and 22% for predicting no change", "least_change_taken_as_resolved": "4%"}, "mean coordination number": {"bar": "missed, with an error in a change of 13% (15% among films), against a bar of 10% and 69% for predicting no change", "least_change_taken_as_resolved": "17%"}}}, "atoms_in_the_cell": {"Al": 21, "N": 27, "O": 31, "Si": 20}, "density_g_per_cm3": 3.029, "youngs_modulus_gpa": 188.791, "mean_coordination": 4.146, "mean_bond_length_angstrom": 1.778, "formation_energy_ev_per_atom": -2.168, "static_dielectric_constant": 9.244, "refractive_index": 1.835, "tauc_gap_ev": 5.102, "bulk_modulus_gpa": 132.503, "shear_modulus_gpa": 74.767, "electronic_dielectric_constant": 3.292, "hse06_gap_between_levels_at_gamma_ev": 4.738, "failures": [], "structure_from_the_learned_potential": {"cubic_cell_side_angstrom": 10.325, "positions_angstrom": {"Al": [[7.167, 5.324, 2.968], [1.125, 0.663, 5.044], [9.232, 1.485, 3.77], [6.38, 2.378, 0.229], [3.526, 0.296, 7.223], [7.409, 3.344, 5.268], [2.297, 2.655, 7.26], [5.953, 7.793, 4.553], [0.851, 2.432, 2.298], [1.694, 5.0, 0.656], [6.316, 0.223, 5.62], [8.943, 8.699, 4.389], [1.584, 6.459, 5.589], [9.746, 6.504, 8.409], [7.061, 7.327, 7.422], [3.862, 2.636, 2.045], [9.675, 3.807, 7.753], [3.82, 4.24, 9.501], [0.041, 5.867, 2.872], [9.346, 1.675, 0.053], [7.983, 7.447, 1.87]], "N": [[8.642, 6.588, 6.968], [0.554, 2.334, 4.239], [1.199, 5.017, 4.236], [8.66, 5.647, 1.814], [0.875, 9.334, 1.381], [3.22, 5.478, 5.692], [6.534, 1.253, 9.049], [9.545, 6.877, 4.374], [6.565, 6.304, 8.926], [7.457, 8.963, 8.233], [2.276, 10.276, 3.729], [9.717, 4.869, 9.279], [8.753, 10.243, 0.097], [0.366, 3.998, 1.442], [2.263, 8.034, 9.692], [9.154, 2.063, 8.156], [0.697, 1.456, 9.603], [5.095, 8.808, 9.481], [1.337, 1.154, 6.855], [9.759, 1.262, 2.021], [5.819, 6.87, 6.129], [9.249, 4.135, 5.892], [3.23, 0.317, 9.111], [9.776, 7.77, 9.761], [2.375, 1.57, 1.414], [3.54, 3.194, 3.83], [3.392, 4.248, 1.022]], "O": [[2.904, 9.469, 6.127], [5.608, 3.849, 9.809], [9.752, 10.279, 4.685], [5.276, 1.914, 1.41], [2.847, 2.847, 8.986], [5.815, 4.647, 2.178], [2.383, 5.416, 9.315], [3.63, 5.875, 3.056], [8.183, 3.089, 0.427], [7.215, 9.12, 4.946], [9.957, 9.734, 7.98], [4.489, 8.578, 4.145], [7.292, 1.581, 6.31], [4.696, 4.785, 7.824], [1.129, 3.851, 6.774], [6.792, 7.078, 3.151], [5.19, 1.043, 4.597], [7.861, 2.455, 3.867], [5.331, 10.165, 7.122], [7.043, 7.99, 0.613], [7.471, 5.105, 4.656], [8.837, 8.879, 2.544], [7.236, 3.711, 7.803], [1.074, 6.708, 7.426], [4.736, 6.567, 0.635], [3.48, 9.441, 1.284], [3.741, 2.054, 6.464], [1.913, 7.766, 4.54], [3.675, 7.097, 7.672], [1.056, 6.57, 1.381], [5.673, 3.528, 5.461]], "Si": [[2.256, 10.196, 2.049], [4.462, 5.399, 1.74], [4.566, 2.464, 5.023], [3.003, 8.963, 4.594], [9.226, 4.473, 0.581], [7.487, 2.009, 7.872], [0.166, 0.93, 8.052], [8.908, 9.157, 9.132], [2.344, 6.865, 8.493], [2.315, 1.49, 9.935], [3.025, 4.809, 4.159], [6.11, 9.923, 8.615], [3.534, 9.215, 9.985], [0.452, 3.742, 5.183], [9.621, 9.979, 1.519], [6.207, 4.734, 8.562], [4.455, 6.065, 6.65], [5.874, 7.38, 10.069], [8.747, 5.817, 5.495], [0.885, 7.962, 0.38]]}}, "structure_relaxed_by_dft": {"cubic_cell_side_angstrom": 10.316, "positions_angstrom": {"Al": [[7.156, 5.313, 2.963], [1.123, 0.663, 5.036], [9.217, 1.482, 3.758], [6.382, 2.377, 0.239], [3.516, 0.302, 7.224], [7.402, 3.343, 5.262], [2.301, 2.664, 7.252], [5.943, 7.79, 4.547], [0.843, 2.43, 2.292], [1.697, 4.996, 0.657], [6.309, 0.218, 5.614], [8.939, 8.69, 4.394], [1.573, 6.452, 5.581], [9.744, 6.497, 8.405], [7.056, 7.317, 7.416], [3.862, 2.623, 2.049], [9.654, 3.801, 7.744], [3.819, 4.234, 9.489], [0.032, 5.855, 2.864], [9.336, 1.666, 0.037], [7.96, 7.45, 1.884]], "N": [[8.638, 6.577, 6.969], [0.551, 2.333, 4.228], [1.193, 5.017, 4.24], [8.643, 5.647, 1.814], [0.868, 9.329, 1.386], [3.215, 5.473, 5.687], [6.518, 1.254, 9.039], [9.537, 6.87, 4.37], [6.557, 6.294, 8.918], [7.453, 8.957, 8.213], [2.28, 10.276, 3.731], [9.714, 4.861, 9.274], [8.74, 10.23, 0.092], [0.366, 4.009, 1.456], [2.262, 8.031, 9.682], [9.14, 2.054, 8.151], [0.7, 1.471, 9.585], [5.091, 8.793, 9.468], [1.354, 1.149, 6.846], [9.745, 1.266, 2.009], [5.823, 6.86, 6.12], [9.23, 4.121, 5.884], [3.238, 0.323, 9.111], [9.773, 7.764, 9.752], [2.367, 1.568, 1.416], [3.54, 3.19, 3.827], [3.387, 4.231, 1.023]], "O": [[2.912, 9.457, 6.13], [5.604, 3.84, 9.798], [9.741, 10.273, 4.68], [5.285, 1.911, 1.429], [2.85, 2.844, 8.975], [5.808, 4.637, 2.171], [2.392, 5.418, 9.315], [3.62, 5.867, 3.048], [8.179, 3.083, 0.422], [7.21, 9.109, 4.947], [9.955, 9.73, 7.976], [4.48, 8.57, 4.138], [7.292, 1.576, 6.292], [4.686, 4.778, 7.817], [1.121, 3.842, 6.771], [6.771, 7.065, 3.152], [5.19, 1.043, 4.587], [7.859, 2.475, 3.847], [5.325, 10.162, 7.114], [7.044, 7.974, 0.606], [7.466, 5.101, 4.65], [8.822, 8.874, 2.549], [7.235, 3.708, 7.789], [1.081, 6.692, 7.412], [4.725, 6.555, 0.629], [3.478, 9.428, 1.288], [3.744, 2.058, 6.459], [1.901, 7.766, 4.544], [3.684, 7.093, 7.666], [1.055, 6.564, 1.379], [5.669, 3.532, 5.463]], "Si": [[2.252, 10.185, 2.051], [4.451, 5.387, 1.733], [4.566, 2.463, 5.018], [2.996, 8.959, 4.594], [9.221, 4.476, 0.582], [7.477, 2.003, 7.859], [0.175, 0.934, 8.037], [8.9, 9.145, 9.119], [2.349, 6.862, 8.483], [2.314, 1.491, 9.928], [3.021, 4.802, 4.158], [6.105, 9.914, 8.606], [3.533, 9.203, 9.978], [0.447, 3.739, 5.178], [9.6, 9.972, 1.519], [6.2, 4.726, 8.549], [4.454, 6.063, 6.636], [5.867, 7.369, 10.059], [8.739, 5.816, 5.492], [0.885, 7.958, 0.385]]}}, "run_times": ["melt and quench on the learned potential PET-MAD-S 1.6 (with VASP's single points, to correct its pressure), 6 runs (99 to 104 atoms): 5,234 to 7,136 s each on 4 vCPUs (AMD EPYC, Intel Xeon).", "r²SCAN+rVV10 relaxation in VASP, 6 runs (99 to 104 atoms): 187 to 481 s each on 16 vCPUs (AMD EPYC, Intel Xeon).", "r²SCAN response to a field in VASP, 4 runs (99 to 104 atoms): 371 to 1,134 s each on 16 vCPUs (AMD EPYC, Intel Xeon).", "r²SCAN+rVV10 force constants in VASP, 4 runs (99 to 104 atoms): 394 to 524 s each on 16 vCPUs (AMD EPYC, Intel Xeon).", "r²SCAN+rVV10 elastic constants in VASP, 6 runs (99 to 104 atoms): 667 to 1,562 s each on 16 vCPUs (AMD EPYC, Intel Xeon).", "HSE06 levels in VASP, 4 runs (99 to 104 atoms): 104 to 363 s each on 16 vCPUs (AMD EPYC).", "r²SCAN optical spectrum in VASP, 4 runs (99 to 104 atoms): 367 to 1,193 s each on 16 vCPUs (AMD EPYC)."]}